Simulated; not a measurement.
{"step": "CuCl* + Al* → AlCl* + Cu*", "face": "Cu(111)", "about": "Part of a network of reactions for the thermal atomic layer deposition of Cu on itself. The slab was cut from the crystal at rev-vdW-DF2's lattice (a = 3.608 Å), and is 6.2 Å thick, with its lowest 50% of atoms held. In rev-vdW-DF2's tests of this slab with Cl, CO and an adatom, a finer k-mesh than the energies' moved an energy of adsorption by up to 0.02 eV (1.4%), a wider cell (where the site was the same) by 0.03 eV (2.2%), and more held layers by 0.04 eV (3.0%), where the percentages are of those energies' mean size.", "method": "Plane-wave PAW DFT in our DFT code. rev-vdW-DF2 made the structures and vibrations, from starts that learned potentials proposed, and r²SCAN+rVV10, optB88-vdW and RPBE are single points on those structures. optB88-vdW is close kin to rev-vdW-DF2, so their agreement shows little, and RPBE has no dispersion, so it binds large fragments too weakly. A star marks what is adsorbed. Each fragment is alone in its cell on a clean face, where a film that grows is crowded and rough. Energies are electronic, with no zero-point energy unless they say so. The slab is Cu64, with its lowest 32 atoms held, in a cell of 0.90 nm² by 22.5 Å, with a dipole correction. Its k-mesh is 2×2 shifted for structures and 4×4 shifted for energies, which are extrapolated from a Gaussian smearing of 0.2 eV. Each energy had a search for lower electronic states. rev-vdW-DF2's also tested for a magnet, and the other methods have spin only where it found one. Wavenumbers are with the slab held still, so by the reduced mass the stretch of a bond to one of its atoms is too low, by up to about half where that atom is much the lighter. Reactants and products are each at their lowest found, and apart, from runs that aren't among those timed here. For a metal complex that any cycle doses, a whole silane, H2, O2, O3 and N2O, that is only among the forms in which it lands from the gas. Atoms count as bonded within 1.22 times the sum of their covalent radii plus 0.1 Å, and hollows of different stacking aren't told apart.", "search": "The learned potential PET-MAD began 18 scans and 40 guesses with the bonds half made, and refined the lowest, which it also tried at 24 other places. Another learned potential climbed from 32 copies of the lowest tops. DFT tried 2 of the lowest paths, and a lower one may exist. Moves between sites and conformers are taken to be faster than the step. One calculator jumped between all these structures, which is the likely cause of any warning on its trajectory's energy.", "known_errors": ["Against 15 barriers of small molecules on Ru, Rh, Ir and NiAl, derived from measurements (three are those of functionals that match molecular beams, one of them RPBE), the mean absolute error was 0.41 eV (46% of the mean size) in rev-vdW-DF2, 0.50 (55%) in r²SCAN+rVV10, 0.35 (39%) in optB88-vdW and 0.16 (18%) in RPBE. On average rev-vdW-DF2 put the 7 from the gas 0.56 eV (77%) too low, the 5 splittings on the surface 0.29 eV (31%) too low and the 3 recombinations 0.28 eV (22%) too high. In rev-vdW-DF2, 29 differences between them of over 0.2 eV (0.87 on average) were 58% off, and 86% had the right sign. So rev-vdW-DF2 missed our pass mark (0.2 eV and 25%, with differences under 50% off and 85% right in sign). RPBE met it. Trends between faces are barely tested. No measured case had a halogen, a precursor or a large ligand, or was on Mo or a silicide.", "In all 26 whole reactions that were checked against tabulated enthalpies (of metal halides, carbonyls and RuO₄), all four methods put the way from the gaseous precursor to the film too far uphill, by a mean 1.6 to 1.9 eV a molecule (47% to 57% of the mean size). Their spread doesn't show this error, and how it's shared among the steps is unknown.", "A random 162 steps were searched again on PET-MAD alone, about three times as hard and from another seed. In rev-vdW-DF2 its top was over 0.1 eV lower (about 14% of a typical barrier) in 24, and that much higher in 11. Only 10 of the lower ones were converged saddles that lead to the products, and those were at most 0.5 eV lower.", "As a test of the program alone, VASP made r²SCAN+rVV10 single points on the same structures for 1099 steps of smaller fragments without spin. Its barriers differed from our DFT code's by a mean 0.004 eV (0.6% of their mean size), and by at most 0.03."], "outcome": "The top is a saddle that was converged on DFT's forces, with a negative curvature along its mode. DFT relaxations from its two sides gave the structures before and after it. Those could stop at 0.05 eV/Å, so either may be a shelf and no true minimum. It's the highest point of a path of several stages, not all of which DFT followed.", "top_above_the_reactants_eV": {"rev-vdW-DF2": -0.2, "r²SCAN+rVV10": -0.18, "optB88-vdW": -0.2, "RPBE": -0.41, "range": "0.23 eV, 93% of their mean size (0.02 eV without RPBE)"}, "reaction_energy_eV": {"rev-vdW-DF2": -0.81, "r²SCAN+rVV10": -0.77, "optB88-vdW": -0.82, "RPBE": -1.17, "range": "0.40 eV, 45% of their mean size (0.05 eV without RPBE)", "signs": "agree"}, "rates": {"about": "By transition-state theory, at kT/h over the highest in free energy of the top and the two sides, with no tunnelling, diffusion or count of equivalent paths. Where two fragments meet, a constant is per site, and is to be multiplied by both coverages. The adsorbate's atoms vibrate harmonically on a rigid slab, with imaginary modes and those under 50 cm⁻¹ raised to that, which understates the entropy of what is loosely bound.", "°C": [200, 300, 400], "forward": "In every method its free energy only falls, so it's at the theory's ceiling of kT/h, about 1e13 per s.", "backward": {"rev-vdW-DF2_zero_point_change_to_the_top_eV": -0.01, "rev-vdW-DF2_prefactor_over_the_top_at_300_°C_per_s": "1.5e+12", "log10_rate_constant_per_s": {"rev-vdW-DF2": [4.3, 5.8, 7.0], "r²SCAN+rVV10": [4.7, 6.2, 7.3], "optB88-vdW": [4.1, 5.7, 6.9], "RPBE": [0.4, 2.7, 4.3], "range": [4.3, 3.5, 3.0], "range_without_RPBE": [0.6, 0.5, 0.4]}}}, "in_rev-vdW-DF2": {"apart": {"CuCl*": "Cu to 3 Cu; Cl to 1 Cu", "Al*": "Al to 3 Cu", "AlCl*": "Al to 3 Cu", "Cu*": "Cu to 3 Cu"}, "along_the_path": {"before": {"eV_against_the_top_on_the_structures_mesh": -0.21, "parting_Cu1–Cl2_Å": 2.23, "forming_Cl2–Al3_Å": 4.59, "bonded": "Cu to 3 Cu; Cl to 1 Cu; Al to 3 Cu"}, "top": {"eV_against_the_top_on_the_structures_mesh": 0.0, "parting_Cu1–Cl2_Å": 2.1, "forming_Cl2–Al3_Å": 4.05, "bonded": "Cu to 3 Cu; Al to 3 Cu"}, "after": {"eV_against_the_top_on_the_structures_mesh": -0.78, "parting_Cu1–Cl2_Å": 2.4, "forming_Cl2–Al3_Å": 2.22, "bonded": "Cu to 3 Cu; Al to 3 Cu"}}, "at_the_top": {"bonds_to_the_slab_Å": {"Cu1–Cu(s)": [2.45, 2.48, 2.5], "Al3–Cu(s)": [2.4, 2.43, 2.48]}, "own_bonds_Å": {"Cu1–Cl2": 2.1, "Cu1–Al3": 2.47}, "bader_charge_e": 0.51, "bader_charges_e": {"Cu1": 0.06, "Cl2": -0.53, "Al3": 0.99}, "work_function_eV": {"clean": 5.02, "with_it": 5.65}, "d_band_centre_of_the_bonded_atoms_when_clean_eV": -2.44, "largest_move_of_a_slab_atom_Å": 0.07, "wavenumbers_cm-1": "25i 23 72 81 103 134 222 239 382", "structure_Å": "Cu1 0.00 0.00 1.97; Cl2 0.06 -1.27 3.64; Al3 -1.21 2.15 1.89; Cu(s) 1.25 -0.79 -0.02; Cu(s) 0.01 1.41 -0.04; Cu(s) -1.34 -0.77 0.01; Cu(s) -1.34 3.69 0.01; Cu(s) -2.65 1.44 0.00"}}, "notes": ["In rev-vdW-DF2, r²SCAN+rVV10, optB88-vdW, RPBE the top lies below the reactants or the products, so the barrier is only the rise to the higher of those."], "notes_on_the_results": {"doubts": ["The minimum just before the top, with the reactants side by side, lies 0.39 eV below them apart, so the barrier from there is that much higher."]}, "run_times": ["a search for a fragment's poses with the learned potential PET-MAD (66 atoms): 199 s on 16 vCPUs (AMD EPYC).", "a search for a step's saddles with the learned potential PET-MAD (67 atoms): 994 s on 16 vCPUs (AMD EPYC).", "rev-vdW-DF2 search for a saddle and its ends in our DFT code, with the learned potential PET-MAD choosing the steps, 2 runs (67 atoms): 292 to 499 s each on 16 vCPUs (AMD EPYC).", "rev-vdW-DF2 relaxation of a slab in our DFT code (64 atoms): 33 s on 16 vCPUs (AMD EPYC).", "rev-vdW-DF2 single point on a slab in our DFT code, with a search for lower electronic states, 3 runs (64 to 67 atoms): 61 to 533 s each on 16 vCPUs (AMD EPYC, Intel Xeon).", "r²SCAN+rVV10 single point on a slab in our DFT code, with a search for lower electronic states, 2 runs (64 to 67 atoms): 156 to 321 s each on 16 vCPUs (AMD EPYC).", "optB88-vdW single point on a slab in our DFT code, with a search for lower electronic states, 2 runs (64 to 67 atoms): 51 to 86 s each on 16 vCPUs (AMD EPYC, Intel Xeon).", "RPBE single point on a slab in our DFT code, with a search for lower electronic states, 2 runs (64 to 67 atoms): 42 to 239 s each on 16 vCPUs (AMD EPYC, Intel Xeon).", "searches for saddles and their ends with a learned potential, and not DFT (67 atoms): 12 s on one shared H100.", "rev-vdW-DF2 force constants of an adsorbate by finite differences in our DFT code (67 atoms): 190 s on 16 vCPUs (AMD EPYC)."]}